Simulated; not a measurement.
{"material": "amorphous As₄₀Ge₂₉Te₃₁", "family": "selector and phase-change alloys", "design": {"base": "Ge", "second": "Te", "second_percent": 31, "third": "As", "third_percent": 40, "fourth": null, "fourth_percent": 0}, "nominal_atomic_percent": {"As": 40.0, "Ge": 29.0, "Te": 31.0}, "method": "One cell of this glass, which learned potentials quenched from the melt and DFT then relaxed. One cell's values scatter about the glass's. The melts were cooled under a load, which was chosen to bring six trial glasses near their measured densities. So fast a quench leaves more disorder than a real glass has, and the composition may really crystallise or unmix. VASP then calculated the cells in r²SCAN+rVV10 at one k-point, without spin. A cell counts as relaxed if no force is over 0.15 eV/Å. A learned potential proposes how the ions follow a strain or a field, and directions in which it slides are pinned. That can leave one cell's modulus a fifth too high. The moduli are Voigt's averages, an upper bound. Neighbours are counted within 0.4 Å of the sum of their covalent radii but not across four-membered rings, and their means are over the atoms. The mean bond length averages each kind of bond's median. The formation energy is from the elements' crystals and molecules, whose runs had their own cutoff and k-meshes, with no correction. The electrons' responses are plain r²SCAN's. The spectrum is of independent electrons on a finer mesh, with the empty bands raised by HSE06's shift. Tauc's line is fitted where α is 100,000 to 400,000 per cm. The index is at 1550 nm, from that spectrum alone. The index leaves out the defects' absorption, below the Tauc gap or under 0.25 eV in r²SCAN. A nearly gapless cell's index can be a fifth from the others'.", "check_against_measurements": {"summary": "Against measurements on chalcogenide films and glasses, this method's mean error, and its root-mean-square error in a change, were: density 3% low and 4% (32 cases, and 1 with no value); Young's modulus 14% low and 20% (32 cases); index 7% high and 11% (18 cases); dielectric constant κ 4% high and 24% (8 cases, and 2 with no value); Tauc gap 22% low and 29% (27 cases). Over amorphous materials of all sorts, they were 1% high and 2% for 50 bond lengths, and 1% high and 13% for 53 coordination numbers. Between like materials the Tauc gap did no better than predicting no change. There were too few cases to judge dielectric constant κ. No formation energy or thermal conductivity was compared.", "properties": {"density": {"bar": "met", "least_change_taken_as_resolved": "10%"}, "Young's modulus": {"bar": "missed, with an error in a change of 20%, against a bar of 13% and 44% for predicting no change", "least_change_taken_as_resolved": "22%"}, "refractive index": {"bar": "missed, with an error in a change of 11%, against a bar of 3.5% and 22% for predicting no change", "least_change_taken_as_resolved": "13%"}, "mean bond length": {"bar": "missed, with an error in a change of 2.7% among films, against a bar of 2% and 22% for predicting no change", "least_change_taken_as_resolved": "4%"}, "mean coordination number": {"bar": "missed, with an error in a change of 13% (15% among films), against a bar of 10% and 69% for predicting no change", "least_change_taken_as_resolved": "17%"}}, "failed": {"Tauc gap, between like materials": "an error in a change of 29%, against a bar of 9% and 24% for predicting no change"}}, "atoms_in_the_cell": {"As": 40, "Ge": 29, "Te": 31}, "density_g_per_cm3": 5.232, "youngs_modulus_gpa": 31.136, "mean_coordination": 2.96, "mean_bond_length_angstrom": 2.557, "formation_energy_ev_per_atom": 0.087, "bulk_modulus_gpa": 23.942, "shear_modulus_gpa": 12.132, "failures": [], "structure_from_the_learned_potential": {"cubic_cell_side_angstrom": 14.263, "positions_angstrom": {"As": [[3.807, 6.03, 10.514], [4.098, 3.753, 13.87], [7.423, 13.324, 10.88], [8.911, 2.938, 4.326], [0.875, 4.712, 13.547], [11.252, 13.989, 11.37], [3.595, 13.303, 0.623], [6.445, 10.205, 3.443], [4.414, 7.742, 5.809], [6.274, 4.536, 2.866], [10.579, 1.587, 0.834], [2.435, 5.47, 2.915], [8.326, 6.032, 2.741], [5.439, 9.733, 11.361], [5.83, 0.275, 9.518], [6.491, 3.546, 0.578], [11.952, 9.613, 5.312], [11.467, 5.619, 5.054], [1.877, 13.979, 3.882], [9.648, 6.432, 6.494], [8.156, 9.265, 4.933], [0.246, 13.808, 13.401], [10.481, 8.732, 7.116], [4.381, 6.22, 13.926], [10.322, 4.548, 3.139], [3.957, 12.849, 3.042], [10.49, 1.79, 5.874], [3.279, 4.388, 6.762], [7.714, 6.843, 5.028], [2.945, 9.684, 6.315], [6.659, 1.091, 1.147], [7.973, 11.536, 9.221], [1.994, 6.901, 13.656], [12.482, 12.291, 2.194], [3.924, 9.592, 13.402], [1.481, 12.074, 0.391], [4.41, 11.359, 7.375], [12.562, 1.802, 11.661], [13.779, 2.676, 7.12], [5.226, 11.477, 0.137]], "Ge": [[4.702, 8.421, 3.456], [12.682, 1.551, 9.172], [8.369, 5.741, 14.048], [6.343, 2.522, 10.331], [1.413, 7.345, 1.728], [11.61, 3.818, 6.808], [4.649, 6.255, 2.153], [12.972, 4.712, 0.859], [10.08, 11.828, 2.242], [5.66, 12.066, 12.052], [1.461, 5.729, 9.685], [4.267, 3.689, 11.281], [12.265, 0.468, 2.269], [7.512, 8.568, 11.993], [8.732, 1.292, 2.414], [5.955, 10.093, 8.886], [12.485, 12.58, 14.029], [13.29, 13.456, 6.02], [5.283, 0.687, 3.152], [4.976, 5.89, 8.25], [1.452, 3.761, 8.285], [0.477, 7.577, 8.359], [2.259, 11.184, 12.52], [3.753, 2.336, 5.516], [2.592, 6.207, 5.243], [11.512, 12.151, 9.11], [10.382, 13.85, 13.647], [10.723, 3.505, 11.416], [12.535, 1.224, 4.604]], "Te": [[2.45, 0.274, 6.385], [2.562, 9.604, 2.488], [12.637, 10.086, 13.322], [0.23, 7.104, 5.833], [6.749, 3.893, 8.165], [12.327, 8.473, 9.016], [6.168, 1.343, 5.555], [6.195, 11.848, 5.579], [0.14, 10.324, 11.214], [2.305, 9.357, 8.833], [8.84, 13.41, 3.893], [3.376, 2.448, 2.945], [11.091, 11.934, 6.274], [9.371, 10.009, 10.793], [10.412, 4.654, 9.048], [13.927, 13.445, 8.68], [10.229, 9.289, 3.202], [3.475, 12.994, 10.984], [14.113, 3.227, 4.26], [10.162, 0.4, 8.998], [13.829, 5.3, 11.371], [7.535, 6.019, 11.485], [11.033, 5.556, 13.181], [7.944, 8.42, 0.281], [2.438, 2.096, 10.057], [8.328, 2.5, 12.112], [13.123, 7.249, 1.886], [7.036, 7.84, 8.381], [0.16, 1.332, 1.059], [0.689, 11.781, 4.932], [8.819, 11.878, 14.234]]}}, "structure_relaxed_by_dft": {"cubic_cell_side_angstrom": 14.219, "positions_angstrom": {"As": [[3.787, 5.909, 10.375], [4.064, 3.696, 13.9], [7.326, 13.181, 11.078], [8.893, 2.981, 4.27], [0.859, 4.626, 13.438], [11.312, 13.906, 11.354], [3.699, 13.378, 0.579], [6.517, 10.062, 3.638], [4.427, 7.678, 5.829], [6.29, 4.499, 2.873], [10.554, 1.729, 0.814], [2.476, 5.425, 2.942], [8.335, 6.079, 2.705], [5.267, 9.416, 11.094], [5.737, 0.068, 9.609], [6.452, 3.538, 0.555], [11.96, 9.745, 5.129], [11.58, 5.556, 4.978], [1.948, 13.852, 3.712], [9.798, 6.463, 6.437], [7.969, 8.989, 5.352], [0.307, 13.872, 13.327], [10.444, 8.84, 6.925], [4.379, 6.177, 13.907], [10.33, 4.574, 3.056], [4.084, 12.741, 2.98], [10.425, 1.795, 5.838], [3.091, 4.289, 6.769], [7.728, 6.544, 5.069], [3.042, 9.737, 6.321], [6.658, 1.105, 1.076], [8.075, 11.672, 9.287], [1.975, 6.814, 13.557], [12.459, 12.422, 2.189], [3.749, 9.546, 14.022], [1.497, 12.262, 0.506], [4.475, 11.436, 7.447], [12.544, 1.828, 11.63], [13.663, 2.589, 7.178], [5.245, 11.423, 0.26]], "Ge": [[4.675, 8.394, 3.491], [12.738, 1.405, 9.176], [8.193, 5.775, 13.856], [6.195, 2.365, 10.337], [1.372, 7.191, 1.667], [11.535, 3.817, 6.828], [4.673, 6.239, 2.176], [12.965, 4.54, 0.898], [10.085, 11.841, 2.191], [5.541, 11.687, 12.01], [1.394, 5.771, 9.668], [4.17, 3.625, 11.27], [12.23, 0.62, 2.255], [7.432, 8.56, 11.843], [8.716, 1.328, 2.371], [6.079, 10.231, 8.92], [12.481, 12.639, 13.965], [13.421, 13.512, 5.99], [5.372, 0.638, 3.152], [4.872, 5.644, 8.06], [1.299, 3.733, 8.358], [0.424, 7.635, 8.295], [2.259, 11.087, 12.714], [3.722, 2.298, 5.495], [2.536, 6.204, 5.257], [11.53, 11.943, 8.953], [10.331, 13.941, 13.567], [10.609, 3.442, 11.282], [12.524, 1.341, 4.585]], "Te": [[2.392, 0.164, 6.248], [2.507, 9.557, 2.282], [12.61, 10.055, 13.527], [0.214, 7.241, 5.753], [6.713, 3.686, 8.162], [12.229, 8.631, 8.907], [6.198, 1.443, 5.575], [6.148, 11.917, 5.535], [0.139, 10.212, 11.411], [2.2, 9.47, 8.764], [8.746, 13.377, 3.81], [3.378, 2.321, 2.916], [11.09, 12.026, 6.183], [9.39, 9.98, 10.746], [10.365, 4.848, 8.997], [13.978, 13.266, 8.673], [10.202, 9.385, 3.106], [3.484, 12.958, 11.089], [14.112, 3.322, 4.182], [10.225, 0.419, 8.961], [13.681, 5.441, 11.366], [7.482, 6.032, 11.241], [10.906, 5.324, 13.182], [7.81, 8.462, 0.217], [2.312, 2.031, 10.079], [8.266, 2.42, 12.067], [13.068, 7.073, 1.967], [7.079, 8.134, 7.847], [0.181, 1.432, 1.039], [0.686, 11.669, 4.889], [8.839, 11.902, 14.125]]}}, "run_times": ["melt and quench on a learned NEP in LAMMPS, and an anneal on PET-MAD-S 1.6, 6 runs (100 atoms): 694 to 1,064 s each on 4 vCPUs (AMD EPYC, Intel Xeon).", "r²SCAN+rVV10 relaxation in VASP, 6 runs (100 atoms): 718 to 1,250 s each on 16 vCPUs (AMD EPYC).", "r²SCAN response to a field in VASP, 4 runs (100 atoms): 1,714 to 3,455 s each on 16 vCPUs (AMD EPYC, Intel Xeon).", "r²SCAN+rVV10 force constants in VASP, 4 runs (100 atoms): 409 to 916 s each on 16 vCPUs (AMD EPYC, Intel Xeon).", "r²SCAN+rVV10 elastic constants in VASP, 6 runs (100 atoms): 575 to 1,473 s each on 16 vCPUs (AMD EPYC, Intel Xeon).", "HSE06 levels in VASP, 4 runs (100 atoms): 156 to 372 s each on 16 vCPUs (AMD EPYC, Intel Xeon).", "r²SCAN optical spectrum in VASP, 4 runs (100 atoms): 535 to 747 s each on 16 vCPUs (AMD EPYC)."]}